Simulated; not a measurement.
{"step": "CH2NC* → CH2* + CN*", "face": "W(110)", "about": "Part of a network of reactions for the thermal atomic layer deposition of W on itself. The slab was cut from the crystal at rev-vdW-DF2's lattice (a = 3.172 Å), and is 6.7 Å thick, with its lowest 50% of atoms held. In rev-vdW-DF2's tests of this slab with Cl, CO and an adatom, a finer k-mesh than the energies' moved an energy of adsorption by up to 0.04 eV (2.1%), a wider cell (where the site was the same) by 0.010 eV (0.5%), and more held layers by 0.02 eV (0.8%), where the percentages are of those energies' mean size.", "method": "Plane-wave PAW DFT in our DFT code. rev-vdW-DF2 made the structures and vibrations, from starts that learned potentials proposed, and r²SCAN+rVV10, optB88-vdW and RPBE are single points on those structures. optB88-vdW is close kin to rev-vdW-DF2, so their agreement shows little, and RPBE has no dispersion, so it binds large fragments too weakly. A star marks what is adsorbed. Each fragment is alone in its cell on a clean face, where a film that grows is crowded and rough. Energies are electronic, with no zero-point energy unless they say so. The slab is W64, with its lowest 32 atoms held, in a cell of 1.14 nm² by 22.5 Å, with a dipole correction. Its k-mesh is 3×3 for structures and 3×3 for energies, which are extrapolated from a Gaussian smearing of 0.2 eV. Each energy had a search for lower electronic states. rev-vdW-DF2's also tested for a magnet, and the other methods have spin only where it found one. Wavenumbers are with the slab held still, so by the reduced mass the stretch of a bond to one of its atoms is too low, by up to about half where that atom is much the lighter. Reactants and products are each at their lowest found, and apart, from runs that aren't among those timed here. Atoms count as bonded within 1.22 times the sum of their covalent radii plus 0.1 Å, and hollows of different stacking aren't told apart.", "search": "The learned potential PET-MAD began 18 scans and 40 guesses with the bonds half made, and refined the lowest, which it also tried at 24 other places. Another learned potential climbed from 32 copies of the lowest tops. DFT tried 4 of the lowest paths, and a lower one may exist. Moves between sites and conformers are taken to be faster than the step. One calculator jumped between all these structures, which is the likely cause of any warning on its trajectory's energy.", "known_errors": ["Against 15 barriers of small molecules on Ru, Rh, Ir and NiAl, derived from measurements (three are those of functionals that match molecular beams, one of them RPBE), the mean absolute error was 0.41 eV (46% of the mean size) in rev-vdW-DF2, 0.50 (55%) in r²SCAN+rVV10, 0.35 (39%) in optB88-vdW and 0.16 (18%) in RPBE. On average rev-vdW-DF2 put the 7 from the gas 0.56 eV (77%) too low, the 5 splittings on the surface 0.29 eV (31%) too low and the 3 recombinations 0.28 eV (22%) too high. In rev-vdW-DF2, 29 differences between them of over 0.2 eV (0.87 on average) were 58% off, and 86% had the right sign. So rev-vdW-DF2 missed our pass mark (0.2 eV and 25%, with differences under 50% off and 85% right in sign). RPBE met it. Trends between faces are barely tested. No measured case had a halogen, a precursor or a large ligand, or was on Mo or a silicide.", "A random 162 steps were searched again on PET-MAD alone, about three times as hard and from another seed. In rev-vdW-DF2 its top was over 0.1 eV lower (about 14% of a typical barrier) in 24, and that much higher in 11. Only 10 of the lower ones were converged saddles that lead to the products, and those were at most 0.5 eV lower.", "As a test of the program alone, VASP made r²SCAN+rVV10 single points on the same structures for 1099 steps of smaller fragments without spin. Its barriers differed from our DFT code's by a mean 0.004 eV (0.6% of their mean size), and by at most 0.03."], "outcome": "The top is a saddle that was converged on DFT's forces, with a negative curvature along its mode. DFT relaxations from its two sides gave the structures before and after it. Those could stop at 0.05 eV/Å, so either may be a shelf and no true minimum.", "top_above_the_reactants_eV": {"rev-vdW-DF2": 0.57, "r²SCAN+rVV10": 0.59, "optB88-vdW": 0.58, "RPBE": 0.6, "range": "0.03 eV, 5% of their mean size (0.02 eV without RPBE)"}, "reaction_energy_eV": {"rev-vdW-DF2": -1.42, "r²SCAN+rVV10": -1.67, "optB88-vdW": -1.37, "RPBE": -1.4, "range": "0.30 eV, 20% of their mean size (0.30 eV without RPBE)", "signs": "agree"}, "rates": {"about": "By transition-state theory, at kT/h over the highest in free energy of the top and the two sides, with no tunnelling, diffusion or count of equivalent paths. Where two fragments meet, a constant is per site, and is to be multiplied by both coverages. The adsorbate's atoms vibrate harmonically on a rigid slab, with imaginary modes and those under 50 cm⁻¹ raised to that, which understates the entropy of what is loosely bound.", "°C": [200, 300, 400], "forward": {"rev-vdW-DF2_zero_point_change_to_the_top_eV": -0.11, "rev-vdW-DF2_prefactor_over_the_top_at_300_°C_per_s": "1.1e+13", "log10_rate_constant_per_s": {"rev-vdW-DF2": [8.0, 8.9, 9.6], "r²SCAN+rVV10": [7.8, 8.8, 9.5], "optB88-vdW": [8.0, 8.9, 9.6], "RPBE": [7.7, 8.7, 9.4], "range": [0.3, 0.2, 0.2], "range_without_RPBE": [0.2, 0.1, 0.1]}}, "backward": {"rev-vdW-DF2_zero_point_change_to_the_top_eV": 0.02, "rev-vdW-DF2_prefactor_over_the_top_at_300_°C_per_s": "8.6e+12", "log10_rate_constant_per_s": {"rev-vdW-DF2": [-8.6, -4.8, -2.1], "r²SCAN+rVV10": [-11.4, -7.1, -4.1], "optB88-vdW": [-8.0, -4.3, -1.7], "RPBE": [-8.6, -4.8, -2.2], "range": [3.4, 2.8, 2.4], "range_without_RPBE": [3.4, 2.8, 2.4]}}}, "in_rev-vdW-DF2": {"apart": {"CH2NC*": "C to 3 W; N to 2 W; C to 1 W", "CH2*": "C to 3 W; H to 1 W", "CN*": "C to 3 W; N to 3 W"}, "along_the_path": {"before": {"eV_against_the_top_on_the_structures_mesh": -0.57, "parting_N2–C3_Å": 1.43, "bonded": "C to 3 W; N to 2 W; C to 1 W"}, "top": {"eV_against_the_top_on_the_structures_mesh": 0.0, "parting_N2–C3_Å": 1.91, "bonded": "C to 3 W; N to 2 W; C to 2 W"}, "after": {"eV_against_the_top_on_the_structures_mesh": -1.88, "parting_N2–C3_Å": 3.26, "bonded": "C to 3 W (×2); N to 3 W; H to 1 W"}}, "at_the_top": {"bonds_to_the_slab_Å": {"C1–W(s)": [2.09, 2.19, 2.21], "N2–W(s)": [2.17, 2.18], "C3–W(s)": [2.17, 2.35]}, "own_bonds_Å": {"C1–N2": 1.35, "C3–H4": 1.1, "C3–H5": 1.1}, "bader_charge_e": -1.71, "bader_charges_e": {"C1": -0.33, "N2": -1.05, "C3": -0.47, "H4": 0.08, "H5": 0.07}, "work_function_eV": {"clean": 5.02, "with_it": 4.84}, "d_band_centre_of_the_bonded_atoms_when_clean_eV": 0.0, "largest_move_of_a_slab_atom_Å": 0.14, "wavenumbers_cm-1": "520i 197 259 353 392 436 487 518 526 723 861 1127 1266 2908 3004", "structure_Å": "C1 0.00 0.00 1.31; N2 0.80 -1.07 1.56; C3 -0.06 -2.75 1.85; H4 0.82 -3.24 2.32; H5 -0.85 -2.56 2.59; W(s) -0.61 -1.70 0.03; W(s) -1.42 0.96 0.12; W(s) 1.37 1.08 -0.01; W(s) 2.26 -1.60 0.04; W(s) 0.40 -4.21 0.07"}}, "run_times": ["a search for a fragment's poses with the learned potential PET-MAD (69 atoms): 243 s on 16 vCPUs (AMD EPYC).", "a search for a step's saddles with the learned potential PET-MAD (69 atoms): 397 s on 16 vCPUs (AMD EPYC).", "rev-vdW-DF2 search for a saddle and its ends in our DFT code, with the learned potential PET-MAD choosing the steps, 2 runs (69 atoms): 555 to 3,150 s each on 16 vCPUs (AMD EPYC).", "rev-vdW-DF2 relaxation of a slab in our DFT code (64 atoms): 78 s on 16 vCPUs (Intel Xeon).", "rev-vdW-DF2 single point on a slab in our DFT code, with a search for lower electronic states, 3 runs (64 to 69 atoms): 35 to 337 s each on 16 vCPUs (AMD EPYC, Intel Xeon).", "r²SCAN+rVV10 single point on a slab in our DFT code, with a search for lower electronic states, 2 runs (64 to 69 atoms): 196 to 198 s each on 16 vCPUs (Intel Xeon).", "optB88-vdW single point on a slab in our DFT code, with a search for lower electronic states, 2 runs (64 to 69 atoms): 75 to 176 s each on 16 vCPUs (AMD EPYC, Intel Xeon).", "RPBE single point on a slab in our DFT code, with a search for lower electronic states, 2 runs (64 to 69 atoms): 36 to 38 s each on 16 vCPUs (AMD EPYC).", "searches for saddles and their ends with a learned potential, and not DFT (69 atoms): 9 s on one shared H100.", "rev-vdW-DF2 force constants of an adsorbate by finite differences in our DFT code (69 atoms): 788 s on 16 vCPUs (AMD EPYC)."]}